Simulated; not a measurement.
{"formula": "AgP10", "space_group": "P-1", "property": "spin–orbit splittings at the band edges", "method": {"name": "r²SCAN with spin–orbit coupling", "program": "dft", "known_error": "In our tests on 11 semiconductors with no atom heavier than tellurium, r²SCAN's split-off energies were typically 5% under the measured ones (in Carrier and Wei, arXiv:cond-mat/0403409), while its gaps are usually too narrow, and its spin splittings have had only one test against measurement (Sakano et al., arXiv:1205.3005)."}, "notes": ["The bands, and so the gap, were made self-consistent with spin–orbit coupling, with no atom moved.", "The crystal has an inversion, which with time reversal keeps every level twofold, so no band's spins are split.", "Coordinates of k are in the reciprocal axes of the conventional cell.", "The remaining notes are on the crystal's structure and ground state.", "The gap in r²SCAN+rVV10 is typically 20 to 30% too narrow, by our tests."], "values": {"r²SCAN_gap_without_the_coupling_eV": 1.19, "r²SCAN_gap_with_the_coupling_eV": 1.18, "valence_top_at": "near k = (0.02, 0.1, −0.23)", "conduction_bottom_at": "near k = (0.34, 0.14, −0.37)", "valence_spin_splitting_meV": 0, "valence_spin_splitting_coefficient_α_eV_Å": 0, "conduction_spin_splitting_meV": 0, "conduction_spin_splitting_coefficient_α_eV_Å": 0}, "structure": {"cell": {"a": 7.45, "b": 11.7, "c": 12.007, "alpha": 67.09, "beta": 83.94, "gamma": 84.68}, "sites": [["Ag", "2i", 0.2275, 0.1263, 0.4631], ["Ag", "2i", 0.2226, 0.8252, 0.7658], ["P", "2i", 0.0644, 0.3094, 0.9142], ["P", "2i", 0.0625, 0.5402, 0.686], ["P", "2i", 0.0729, 0.8213, 0.4548], ["P", "2i", 0.0796, 0.0905, 0.1885], ["P", "2i", 0.1712, 0.8885, 0.2583], ["P", "2i", 0.1759, 0.6246, 0.497], ["P", "2i", 0.1811, 0.1189, -0.0008], ["P", "2i", 0.1919, 0.3515, 0.7296], ["P", "2i", 0.2227, 0.4265, 0.9752], ["P", "2i", 0.2304, 0.5996, 0.7952], ["P", "2i", 0.2482, 0.2005, 0.2389], ["P", "2i", 0.2459, 0.896, 0.5387], ["P", "2i", 0.4679, 0.9012, 0.2655], ["P", "2i", 0.4712, 0.6367, 0.5131], ["P", "2i", 0.4781, 0.1425, 0.006], ["P", "2i", 0.4974, 0.4269, 0.2912], ["P", "2i", 0.5021, 0.6556, 0.0583], ["P", "2i", 0.5042, 0.1617, 0.5359], ["P", "2i", 0.4915, 0.3743, 0.7497], ["P", "2i", 0.5055, 0.893, 0.8004]], "relaxed_in": "r²SCAN+rVV10", "starting_structure": "a guess, made by putting other elements into another crystal's structure, and relaxing or resizing it with learned potentials"}, "ground_state": {"method": "r²SCAN+rVV10", "program": "dft", "energy_above_hull_meV_per_atom": 4, "magnetic_order": "none"}, "notes_on_the_results": {"notes": ["Without the coupling, neither edge is a threefold level that lies clear of the other bands, so no split-off energy is given."]}, "run_times": {"this_property": ["r²SCAN single point, 2 runs (44 atoms): 7 s (12 k-points) and 21 s (45 k-points) on 16 vCPUs (AMD EPYC).", "r²SCAN single point with band energies, 4 runs (44 atoms, 12 k-points): from 25 s (bands at 30 k-points) to 78 s (bands at 107 k-points) on 16 vCPUs (AMD EPYC), summing to 3.2 min.", "r²SCAN+SOC single point with band energies (44 atoms, 12 k-points, with a search for the band edges over many further k-points): 45 s on 16 vCPUs (AMD EPYC).", "Together these used 71 vCPU-minutes."]}}